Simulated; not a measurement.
{"film": "amorphous In–Ga–Zn oxide (In:Ga:Zn = 2:1:2)", "defect": "one added H", "method": "Plane-wave PAW DFT in VASP 6.6.1, with the potentials In_d, Ga_d_GW, Zn, O and H, at 450 eV, in a periodic amorphous cell of about 72 metal atoms, made self-consistent at the one k-point (¼, ¼, ¼). Each run begins with a rough one in PBEsol, which in a charged cell gives a BRMIX warning, as it starts from neutral atoms. Every run is a single point at a structure that r²SCAN relaxed in our DFT code, in a cell that a learned potential had quenched. A defect's structure is a minimum from a search about one site. It needn't be the lowest there, nor its charge the stable one. The cell has one defect for about 100 O, and a uniform background cancels any charge. Its O are matched to the perfect film's by the least movement, which also names any vacant site, and a distance from the defect is from the nearest of that site and its H. r²SCAN and LAK are meta-GGAs, and HSE06 is a screened hybrid. A quadrupole coupling, as NMR sees it, is C_Q = eQV_zz/h, where V_zz is the largest principal value in size of the electric field gradient at the nucleus, with the atoms at rest and no spin. η is that tensor's asymmetry, from 0 to 1, and near 1 the sign of C_Q means little. Q is 2.85783 for ²H, −25.58 for ¹⁷O, 772 for ¹¹⁵In, 107 for ⁷¹Ga and 122 for ⁶⁷Zn, in mb (Pyykkö, Mol. Phys. 116, 1328, 2018), the last good to 8%. The cores are frozen, so their polarisation is left out. The atoms described are any H, any hydroxyl's O, the nearest metal to any H on metal and, where electrons are trapped, the nearby metal or pair of metals whose spheres gain most s electrons in r²SCAN. Beside an H, those must also match the metals that hold the electrons in our DFT code. If that leaves no O or no metal, the most changed one is added, which is that within 4 Å whose 1s level the defect moves most, up or down. In, Ga and Zn count as bonded to O within 2.65, 2.35 and 2.5 Å, and to H within 2.45, 2.2 and 2.25, and H to O within 1.3.", "film's_making": "The film is modelled by 7 cubic, periodic and stoichiometric cells of 161 atoms, with no surface and no hydrogen of their own. A learned potential cooled each from a melt, at 10 K/ps from 1,900 to 700 K, at no pressure. 1 more of this film's cells was dropped for beginning to crystallise. r²SCAN relaxed the cells to zero pressure, though a cube keeps a shear stress of about 1 GPa, and aged them: it put a vacancy (neutral, and +2) or a proton at each O, or a hydride beside each metal atom, relaxed, undid that and relaxed again, and kept any form that was over 0.04 eV lower with no O–O or metal–metal bond. A wider search can still find lower ones. A sputtered or ALD film isn't made so, and its structure may differ.", "known_errors": "Against PySCF's r²SCAN with all electrons in 11 small molecules, the gradients at In, Ga and Zn were on average 10 to 12% too small with the usual potentials, and 2 to 4% with semicore ones, which free the next s and p shells. With either they were about 4% too small at O, and 3% too large at H. In four cells of amorphous InGaZnO₄, semicore potentials raised In's by 10%, Ga's by 9% and Zn's by 4%. No value here is corrected for that. In five defects' cells with the usual potentials, a cutoff of 600 eV or four k-points moved an element's in r²SCAN by under 1% on average. No larger cell was tried, and no second code has repeated a film.", "lab_check": "Against seven measured couplings of Zn, Ga and O in crystalline oxides and hydroxides, r²SCAN's median miss was 20%, which misses our bar of 15%, LAK's 20% and HSE06's 18%. r²SCAN's were 20 to 26% too small at three Ga, 43% at the one Zn, and up to 17% too large at three O. With semicore potentials, which we tried afterwards, its median miss was 18%. We found none at In or H, or in a film.", "series": "Quadrupole couplings: added H atoms in amorphous In–Ga–Zn oxide (In:Ga:Zn = 2:1:2)", "cell": {"name": "cell 6, site 78", "atoms_with_no_defect": "In28 Ga14 Zn28 O91", "side_Å": 12.82, "film's_density_g/cm³": 6.03}, "charge": "−1", "hydrogen_is": "a hydroxyl", "atoms_within_4_Å_of_the_defect_or_described_below,_by_their_numbers_in_this_cell,_xyz_in_Å": "H 161: 0.00 0.00 0.00; O 143: 0.92 0.33 0.17; O 115: -1.45 -0.59 -0.75; Zn 49: 1.74 -0.17 1.83; In 21: -0.82 -0.39 -2.70; O 146: 1.09 0.73 -2.55; In 15: 2.52 -0.57 -1.46; In 14: 1.28 2.50 -1.20; O 74: -2.51 1.53 1.05; Zn 43: -3.02 0.73 -0.69; O 94: -0.84 2.75 -1.37; In 18: -2.11 -2.55 -0.61; O 98: 1.66 -2.44 -1.70; O 78: 0.67 0.75 3.30; In 9: -1.26 3.15 0.64; O 139: 0.89 3.31 0.76; Zn 47: 1.42 2.35 2.37; O 100: 3.09 1.36 1.86; Zn 42: 0.86 -3.75 -0.50; O 75: 0.61 -3.66 1.40; In 3: 4.06 1.37 -0.02", "about_this_form": ["Its H is bonded as at charge +1, and metals nearby trap the two further electrons. Except in Ga-rich films with no In, such forms nearly always lie over their site's form at +1 in HSE06, even with the Fermi level at the conduction edge."], "nuclei": [{"nucleus": "²H of atom 161", "is": "a hydroxyl's H", "neighbours_(and_how_many_O_each_metal_has)": "nearest O at 0.992 and 1.73 Å; its O has Zn at 1.92 Å (4 O), In at 2.46 Å (4 O), In at 2.59 Å (6 O)", "C_Q_MHz": {"r²SCAN": 0.215, "LAK": 0.214, "HSE06": 0.217}, "η": {"r²SCAN": 0.05, "LAK": 0.05, "HSE06": 0.05}}, {"nucleus": "¹⁷O of atom 143", "is": "a hydroxyl's O", "neighbours_(and_how_many_O_each_metal_has)": "Zn at 1.92 Å (4 O), In at 2.46 Å (4 O), In at 2.59 Å (6 O); H at 0.992 Å", "from_the_defect_Å": 0.99, "in_the_perfect_film": "Zn at 2.03 Å (4 O), In at 2.05 Å (4 O), In at 2.20 Å (5 O), In at 2.41 Å (6 O)", "moved_from_there_Å": 1.46, "in_the_perfect_film_in_r²SCAN": {"C_Q_MHz": 2.18, "η": 0.41}, "C_Q_MHz": {"r²SCAN": -4.41, "LAK": -4.57, "HSE06": -4.53}, "η": {"r²SCAN": 0.82, "LAK": 0.78, "HSE06": 0.83}}, {"nucleus": "¹¹⁵In of atom 15", "is": "a metal with a share of the trapped electrons", "neighbours": "O at 2.07, 2.22, 2.27 and 2.46 Å; nearest metal In at 2.87 Å", "from_the_defect_Å": 2.97, "in_the_perfect_film": "O at 2.00, 2.05, 2.09 and 2.10 Å; nearest metal In at 3.40 Å", "moved_from_there_Å": 0.49, "s_electrons_gained_in_r²SCAN": 0.12, "in_the_perfect_film_in_r²SCAN": {"C_Q_MHz": -245, "η": 0.84}, "C_Q_MHz": {"r²SCAN": -320, "LAK": -333, "HSE06": -345}, "η": {"r²SCAN": 0.18, "LAK": 0.18, "HSE06": 0.17}}, {"nucleus": "¹¹⁵In of atom 3", "is": "a metal with a share of the trapped electrons", "neighbours": "O at 2.09, 2.12, 2.19 and 2.22 Å; nearest metal In at 2.87 Å", "from_the_defect_Å": 4.29, "in_the_perfect_film": "O at 2.04, 2.06, 2.14, 2.18 and 2.20 Å; nearest metal Zn at 3.02 Å", "moved_from_there_Å": 0.38, "s_electrons_gained_in_r²SCAN": 0.07, "in_the_perfect_film_in_r²SCAN": {"C_Q_MHz": 248, "η": 0.6}, "C_Q_MHz": {"r²SCAN": 118, "LAK": 128, "HSE06": 128}, "η": {"r²SCAN": 0.16, "LAK": 0.37, "HSE06": 0.24}}], "other_atoms_within_4_Å": {"columns": "the atom (and its neighbours), its distance from the defect in Å, C_Q in MHz in the perfect film in r²SCAN, the same here in r²SCAN, LAK and HSE06, and η here in r²SCAN", "rows": ["O 115 (In2Zn) 1.73 3.74 2.99 2.79 3.10 0.79", "Zn 49 (4 O) 2.53 18.4 -22.0 -22.1 -22.8 0.76", "In 21 (5 O) 2.85 -253 -257 -253 -270 0.63", "O 146 (In3Zn) 2.87 2.53 -2.82 -2.73 -2.99 0.90", "In 14 (6 O) 3.06 -143 194 194 205 0.70", "O 74 (InGaZn) 3.12 4.52 4.56 4.16 4.78 0.55", "Zn 43 (5 O) 3.19 25.7 21.9 22.4 22.0 0.09", "O 94 (In3) 3.19 2.95 2.90 2.66 3.11 0.37", "In 18 (4 O) 3.36 243 227 224 240 0.70", "O 98 (In2Zn) 3.41 6.02 5.20 4.82 5.50 0.52", "O 78 (InZn3) 3.45 3.26 3.07 2.76 3.24 0.71", "In 9 (5 O, was 6 O) 3.45 159 164 161 171 0.59", "O 139 (In2GaZn) 3.51 -1.97 -1.81 -1.72 -1.91 0.87", "Zn 47 (4 O) 3.63 -18.7 -16.7 -16.9 -17.4 0.53", "O 100 (InZn3) 3.85 2.87 3.23 2.99 3.36 0.68", "Zn 42 (4 O) 3.88 -17.5 -18.4 -18.7 -19.4 0.54", "O 75 (GaZn2) 3.97 4.16 4.31 3.92 4.50 0.38"]}, "run_times": ["r²SCAN ground state, with core levels and field gradients, in VASP, 2 runs (161 to 162 atoms): 481 to 549 s each on 16 vCPUs (AMD EPYC, Intel Xeon).", "LAK ground state, with core levels and field gradients, in VASP (162 atoms): 520 s on 16 vCPUs (AMD EPYC).", "HSE06 ground state, with core levels and field gradients, in VASP (162 atoms): 3,805 s on 16 vCPUs (AMD EPYC)."]}